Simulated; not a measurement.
{"formula": "RaFe2S4", "space_group": "I4/m", "property": "refractive index and optical absorption", "method": {"name": "r²SCAN by independent particles, moved to HSE06's gap, without excitons, local fields, phonons or spin–orbit coupling", "program": "dft", "known_error": "We have no test on magnets, and in our tests on 54 other crystals with direct gaps over 1.2 eV, it missed the refractive index measured below the gap by 3% on average."}, "notes": ["In a magnet one shift for all transitions is crude, and those within an ion's own shell, which colour many such crystals, are missing.", "HSE06 can open a false gap in a magnetic chalcogenide, pnictide or intermetallic compound of V, Cr, Fe, Co or Ni that is really a metal, or make a real gap far too wide: in one of our tests three times the measured one.", "The onsets share the error of HSE06's gap. In our tests on 44 magnetic insulators of 3d metals, HSE06 missed the measured gap, mostly an edge of absorption, by 0.7 eV on average, and was usually too wide.", "Coordinates of k are in the reciprocal axes of the conventional cell.", "The remaining notes are on the crystal's structure and ground state.", "Nearly all the compounds of Ra from which the hull is built are copies of like elements' compounds, so a missing competing phase is likelier than usual.", "r²SCAN can choose the wrong magnetic order, or give one to a crystal that really has none."], "caution": "The crystal's structure or ground state is in some doubt; see the notes after the results.", "values": {"refractive_index_at_long_wavelengths": 2.56, "electronic_permittivity": 6.56, "refractive_index_at_589_nm": 2.88, "refractive_index_at_589_nm_by_polarisation": {"across c": 2.74, "along c": 3.14}, "birefringence_at_long_wavelengths": 0.293, "birefringence_at_589_nm": 0.404, "abbe_number": null, "onset_of_direct_absorption_at_1_per_μm_eV": 2.7, "onset_above_band_gap_eV": 0.3, "onset_of_direct_absorption_at_10_per_μm_eV": 2.71, "direct_absorption_at_589_nm_per_μm": 0, "efficiency_of_an_ideal_solar_cell_0.5_μm_thick_by_direct_absorption_percent": 7.7}, "structure": {"cell": {"a": 7.871, "c": 5.35}, "sites": [["Ra", "2a", 0, 0, 0], ["Fe", "4d", 0, 0.5, 0.25], ["S", "8h", 0.1944, 0.3861, 0]], "relaxed_in": "r²SCAN", "starting_structure": "a guess, made by putting other elements into another crystal's structure, with its cell estimated from like compounds, by learned potentials and a fit to DFT's volumes"}, "ground_state": {"method": "r²SCAN", "program": "dft", "energy_above_hull_meV_per_atom": 0, "magnetic_order": "antiferromagnetic"}, "notes_on_the_results": {"notes": ["Every transition is moved up by 1.13 eV, which makes the least direct gap 2.70 eV, as in HSE06. The band gap in HSE06 is 2.40 eV, and without phonons nothing is absorbed between the two.", "The transition across r²SCAN's least direct gap, at a point near k = (0.11, 0.47, 0.5), is weak: its Kane energy 2|p|²/m is 0.33 eV, as a mean over polarisations (0.23 across c and 0.54 along c). No transition at that point up to 3.0 eV higher has a mean Kane energy of 1 eV. But absorption is strong just above that gap, so the transition across the least direct gap doesn't describe the edge.", "Up to 10 eV, the mean ε₂, smoothed by 0.1 eV, has 5 peaks, of which the lowest in energy and the most prominent are 9.3 at 3.3 eV, 7.4 at 4.2 eV, 5.7 at 5.1 eV and 5.1 at 9.2 eV.", "The mean index rises by 0.4610 from 656 to 486 nm, for an Abbe number of 4.1, which doesn't count, since the crystal absorbs at or near those wavelengths.", "Sunlight (AM1.5G) offers 7.4 mA/cm² above the band gap of 2.40 eV, of which a film 500 nm thick on a mirror, with no reflection at its front, absorbs 4.0 by direct transitions. With only the radiative loss of a perfect absorber with that gap, a film's efficiency would be 7.7%. With so indirect a gap a real film also absorbs with a phonon's help, as silicon does, and could be far more efficient.", "The remaining notes are on the crystal's structure and ground state.", "Without a U, the gap in r²SCAN of a compound with moments on an open d shell can be several times too narrow."]}, "run_times": {"this_property": ["HSE06 single point with band energies (7 atoms, 45 k-points, bands at 7 k-points, spin-polarised): 39 s on 16 vCPUs (Intel Xeon).", "r²SCAN single point with independent-particle optics, 2 runs (7 atoms, 256 k-points, spin-polarised): 1.9 min (1 k-point for the optics, 28 empty bands) and 15 min (47 empty bands, k·p interpolation between the k-points) on 4 vCPUs (Intel Xeon).", "Together these used 76 vCPU-minutes."]}}